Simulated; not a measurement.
{"material": "amorphous Hf₅₇Al₄₃ oxynitride with 18% N", "nominal_atomic_percent": {"Al": 16.3, "Hf": 21.61, "N": 11.18, "O": 50.91}, "how_its_cells_were_made": "The learned potential PET-MAD-S 1.6 cooled 6 melts of about 100 atoms (starting temperature 4300 to 4500 K) at 94 to 99 K/ps, with its pressure corrected to DFT's, to 45% of their starting temperature, and then to 300 K in a few ps. VASP, in r²SCAN+rVV10 without spin, then relaxed each glass's atoms and volume at 0 K. Springs kept the hot anions from pairing. So fast a quench leaves more disorder than a real glass has, and the composition may really crystallise or unmix.", "cell": "Number 1 of 6. One cell's values scatter about the glass's.", "atoms_in_the_cell": {"Al": 17, "Hf": 21, "N": 11, "O": 51}, "structure": {"method": "A learned potential's quench, last relaxed in r²SCAN+rVV10 by our DFT code.", "cubic_cell_side_angstrom": 10.586, "positions_angstrom": {"Al": [[4.68, 2.02, 2.36], [7.53, 2.37, 1.97], [5.02, 0.6, 5.02], [1.98, 1.89, 8.06], [1.61, 4.61, 7.89], [2.3, 0.57, 2.62], [9.89, 2.76, 6.71], [8.8, 4.34, 4.24], [3.88, 6.12, 0.42], [7.5, 2.27, 8.73], [7.49, 9.54, 8.38], [5.41, 8.44, 6.09], [2.61, 10.12, 6.39], [10.33, 1.02, 9.22], [10.26, 10.54, 6.4], [7.69, 2.06, 5.42], [1.08, 4.8, 2.87]], "Hf": [[6.26, 8.01, 0.64], [7.33, 9.6, 3.42], [8.55, 7.8, 5.88], [3.07, 2.76, 4.84], [9.69, 9.89, 1.28], [10.1, 3.76, 10.43], [2.6, 3.11, 0.04], [9.02, 6.89, 2.11], [6.27, 4.67, 10.28], [4.62, 2.91, 7.74], [8.71, 6.52, 9.27], [5.89, 5.06, 3.29], [7.19, 4.79, 6.99], [4.26, 7.98, 8.65], [3.76, 7.9, 2.91], [1.04, 6.57, 0.17], [5.16, 0.74, 10.11], [0.95, 7.79, 7.33], [0.58, 8.14, 4.19], [3.39, 5.9, 5.51], [10.11, 1.78, 3.37]], "N": [[2.88, 3.59, 8.67], [8.11, 4.34, 9.26], [8.75, 3.92, 5.97], [1.01, 9.46, 5.76], [9.55, 1.36, 5.43], [9.14, 8.57, 3.76], [0.87, 2.24, 9.89], [7.93, 6.63, 7.38], [1.32, 4.47, 1.03], [10.41, 7.12, 5.79], [3.75, 1.21, 8.86]], "O": [[9.13, 2.64, 1.25], [2.66, 6.89, 1.54], [6.73, 8.4, 4.99], [0.2, 6.34, 3.01], [4.53, 7.1, 6.79], [9.48, 10.41, 10.06], [10.52, 7.6, 9.05], [2.47, 7.37, 4.45], [2.79, 6.85, 9.65], [6.75, 0.56, 4.75], [0.02, 8.14, 1.17], [10.3, 3.79, 3.48], [3.56, 4.08, 6.29], [5.28, 6.64, 9.86], [0.39, 5.13, 9.07], [7.95, 8.7, 1.57], [2.56, 1.3, 6.35], [6.89, 2.47, 7.07], [4.77, 6.56, 4.15], [9.75, 5.79, 0.53], [3.35, 1.51, 1.27], [2.02, 6.12, 7.05], [4.57, 3.47, 3.33], [0.65, 0.48, 7.84], [7.65, 8.29, 9.6], [7.99, 5.69, 3.4], [4.84, 2.1, 5.8], [4.24, 9.7, 5.57], [6.65, 3.93, 1.62], [5.92, 9.04, 7.66], [0.54, 0.45, 2.06], [0.93, 3.21, 7.02], [5.99, 2.63, 9.68], [5.14, 6.56, 1.73], [8.82, 9.5, 7.07], [2.7, 8.95, 7.77], [5.57, 4.63, 8.22], [1.57, 1.87, 3.7], [3.97, 1.0, 3.64], [5.56, 9.0, 2.48], [4.93, 9.25, 10.21], [6.24, 4.77, 5.21], [8.51, 0.55, 2.57], [4.22, 4.4, 0.4], [9.22, 2.07, 8.32], [7.0, 0.5, 9.09], [2.47, 9.44, 2.87], [7.88, 2.81, 3.72], [2.3, 4.61, 4.14], [7.46, 6.33, 0.56], [6.08, 1.34, 1.58]]}}, "density": {"method": "The volume that VASP's r²SCAN+rVV10 gave after the learned potential's quench.", "known_error": "It was 4% from the measured density (root mean square) in 45 oxide glasses and dense films.", "g_per_cm3": 7.25}, "thermal_conductivity": {"method": "Calculated by the harmonic theory of Allen and Feldman, in r²SCAN+rVV10 without spin, by our plane-wave PAW DFT code. That relaxed the cell's atoms again at its volume, to 0.003 eV/Å, and found its force constants by perturbation theory, at 500 eV and Γ. They were interpolated to 4×4×4 wavevectors, with the long-ranged forces of the Born charges. A mode's diffusivity sums its couplings to the others by the heat flux, and we gave that sum's delta function a Gaussian's standard deviation of 1.3 meV, which is four spacings of the lower half of the modes. The modes have Bose–Einstein statistics, and the structure is frozen at every temperature. Anharmonicity, the long free paths of sound waves, any electrons' heat and a film's interfaces are left out.", "known_error": "It usually reads low, and it failed its check on films. For about 55 bulk oxide glasses at room temperature, it gave a median 0.8 of the measured value, and 0.65 to 1.1 for eight in ten. About a quarter of those were measured as diffusivities, which we multiplied by our own heat capacities. For 19 oxide and nitride films the median was 0.8 too, but that range was 0.5 to 1.6, and it predicted the changes between one laboratory's films no better than assuming none. In–Zn and In–Ga–Zn oxides read 0.45 to 0.75, and no oxide of Hf or Zr could be checked. Other temperatures are nearly unchecked, and the cold values can be much lower still, as Si₃N₄'s was at 100 K.", "at_300_k_w_per_m_k": 0.87, "along_x_y_and_z_at_300_k_w_per_m_k": [0.978, 0.799, 0.834], "by_temperature_w_per_m_k": {"100 K": 0.378, "150 K": 0.554, "200 K": 0.692, "250 K": 0.794, "300 K": 0.87, "400 K": 0.967, "500 K": 1.02, "600 K": 1.06}}, "dielectric_response": {"method": "Perturbation theory in r²SCAN+rVV10 by our DFT code, on a shifted 2×2×2 mesh, with the ions' part from the harmonic modes at Γ. One soft mode can dominate that part in a cell.", "known_error": "These weren't themselves checked against measurements. In 356 oxide cells both constants were a median 2% above those of a method in VASP, whose static constant erred by about 25% against measured oxides. That one was 1.6 to 1.8 times too high for five of nine films with much La or Zr, and only 0.4 to 0.6 of the four highest measured constants, those of Nb₂O₅, SrTa₂O₆, LaLuO₃ and a bismuth borate.", "electronic_dielectric_constant": 4.2, "static_dielectric_constant": 17.2, "mean_born_charges_e": {"Al": 2.91, "Hf": 4.71, "N": -2.76, "O": -2.32}}, "run_times": ["r²SCAN+rVV10 relaxation, perturbation theory with a field and Allen–Feldman sums in our DFT code (100 atoms): 611 s on 16 vCPUs (AMD EPYC)."]}